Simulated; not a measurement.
{"formula": "MgCd", "space_group": "Pmma", "property": "Seebeck coefficient against doping and temperature", "of": {"carriers": "electrons"}, "method": {"name": "Boltzmann equation at a constant relaxation time, on HSE06's bands with spin–orbit coupling, as our own script fitted them to its levels and r²SCAN's", "program": "The DFT code and BoltzTraP2 26.3.1", "known_error": "In our tests on five undoped semimetals at 300 K, it had the wrong sign in two, and missed the measured coefficients by 8 to 79 μV/K, while it gave another, Fe₂VAl, a false gap of about 1 eV. In later tests with the DFT code on ScAs and WSi₂, whose bands overlap by over 1 eV, it had the right signs, and missed their small coefficients by up to 7 μV/K. Our only test on a doped crystal whose bands overlap by over 0.1 eV in r²SCAN was Cu₃SbSe₄, which is really a semiconductor, and there it missed measured coefficients by up to 370 μV/K."}, "notes": ["Each mass is that of one parabolic band with as many electrons and the same conductivity or Seebeck coefficient. Those are of the electrons alone, and count the undoped crystal's own among them.", "The values without an axis are for grains of all orientations side by side.", "While one sign of carrier conducts, the coefficient depends on how the relaxation time changes with energy, and not on its length. The second set of values has scattering in proportion to the density of states, which in doped crystals missed measurements by more, nearly always falling short, and sometimes had the wrong sign. Among undoped semimetals it had the measured sign in CoSi, NbP, NbAs, TaAs and ScAs, but on r²SCAN's bands not in Fe₂VAl.", "Doping only moves the Fermi level in the static crystal's bands, which is crude at 10²¹ per cm³. Phonon drag and polarons are left out, and whether the crystal can be so doped or so heated isn't calculated."], "caution": "Some of these results are doubtful; see the notes after them.", "values": {"seebeck_coefficient_microvolt_per_K": null}, "structure": {"cell": {"a": 4.953, "b": 3.213, "c": 5.248}, "sites": [["Mg", "2e", 0.25, 0, 0.1828], ["Cd", "2f", 0.25, 0.5, 0.6796]], "relaxed_in": "r²SCAN", "starting_structure": "a measured one from the Crystallography Open Database"}, "ground_state": {"method": "r²SCAN", "program": "dft", "energy_above_hull_meV_per_atom": 0, "magnetic_order": "none"}, "notes_on_the_results": {"notes": ["The interpolation misses further points by about 24 meV, which is more than our check allows. So the figures are only a guide, and aren't counted as this crystal's values.", "The bands are r²SCAN's, corrected by a fit to HSE06's own levels at 91 k-points. Near the edges the fit misses a point that is left out of it by about 15 meV, on average.", "The bands have an overlap of 2.60 eV, against an overlap of 2.48 eV in r²SCAN with spin–orbit coupling. A narrow gap or an overlap can change much with the method, and these results with it.", "Within 0.3 eV of their bottom, the conduction bands have minima at a point near k = (0.46, 0.5, 0.5) (2 valleys). Here k is in the reciprocal axes of the conventional cell. Valleys with a barrier of under 15 meV between them count as one.", "BoltzTraP2 interpolated the bands from 679 k-points that symmetry leaves distinct, and misses further points in and around the overlap by about 24 meV.", "If the real crystal has a gap, even HSE06 may leave it too narrow or closed, since the structure was relaxed without one, which can move the bonds that set it.", "The undoped crystal's own electrons and holes change the coefficient by 10 μV/K or more up to 10²¹ per cm³ at 300 K, up to 10²¹ at 600 K and up to 10²¹ at 900 K, and the second set's often at heavier doping and lower temperature too. Those values, of which some even have their sign reversed, hang on the overlap, and on giving electrons and holes the same relaxation time.", "The undoped values hang on the overlap, and the coefficient above all on the assumption that electrons and holes have the same relaxation time. At 300 K the two sets disagree even in its sign, so the bands alone don't settle it.", "The highest power factor is sought among the dopings of 10¹⁷ to 10²¹ per cm³ that give the coefficient the carriers' own sign, and leave the Fermi level within 0.5 eV of the overlap. At 300, 600 and 900 K it is still rising at one of those limits. At 300, 600 and 900 K its coefficient is under 100 μV/K in size, so the carriers' own conduction of heat would leave a poor thermoelectric.", "The remaining notes are on the crystal's structure and ground state.", "Only estimates put some other structures of this formula higher, so one may still be lower. They rest on stored DFT results in the DFT code's r²SCAN."]}, "run_times": {"this_property": ["r²SCAN+SOC single point with band energies, 10 runs (4 atoms, 600 k-points): from 6 s (bands at 7 k-points) to 20 s (bands at 133 k-points) on 16 vCPUs, summing to 1.8 min.", "Gaussian-process model of a hybrid's correction to the bands, 4 runs: 1 s each on 4 vCPUs (AMD EPYC), summing to 4 s.", "HSE06+SOC single point with band energies, 3 runs (4 atoms, 64 k-points, light settings): from 39 s to 72 s (both of those: bands at 20 k-points) on 16 vCPUs (Intel Xeon), summing to 2.9 min.", "BoltzTraP2, band interpolation and Boltzmann transport (4 atoms, 8 bands, 679 irreducible k-points): 38 s on 4 vCPUs (AMD EPYC).", "BoltzTraP2, band interpolation and search for valleys (4 atoms, 8 bands, 679 irreducible k-points): 31 s on 4 vCPUs (AMD EPYC).", "Together these used 80 vCPU-minutes."]}}